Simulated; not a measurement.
{"formula": "Mo5B2P", "space_group": "I4/mcm", "property": "phonon-limited electrical resistivity", "method": {"name": "Harmonic phonons and their coupling to the electrons by linear response in r²SCAN, without spin–orbit coupling, and then the Boltzmann equation, whose result our own script scales to the converged plasma energy", "program": "dft", "known_error": "In our tests it gave 0.35 to 1.6 times the measured resistivities of 37 compounds, and typically 0.85 times."}, "notes": ["The mesh of phonons stands for a supercell 11 Å wide. The electrons' smearing of 0.4 eV, with which the phonons were calculated, can hide a weak charge-density wave. For the sums over the Fermi surface, the phonons and their coupling were interpolated onto a much denser mesh.", "The resistivity that is given without an axis is the inverse of the conductivity's mean over directions, the mean free path is a mean too, and the plasma energy a root mean square.", "In our tests on 20 superconductors, λ in r²SCAN was typically 1.5 times the value inferred from experiment."], "caution": "Some of these results are doubtful; see the notes after them.", "values": {"resistivity_300K_microohm_cm": 49, "resistivity_by_axis_300K_microohm_cm": {"a": 49, "c": 48}, "resistivity_rise_300K_percent_per_K": 0.37, "resistivity_77K_microohm_cm": 7.1, "resistivity_of_8nm_wire_along_best_of_three_axes_300K_microohm_cm": 57, "current_weighted_mean_free_path_300K_nm": 2.1, "drude_lifetime_300K_fs": 4.0, "electronic_thermal_conductivity_by_wiedemann_franz_300K_W_per_m_K": 15, "plasma_energy_eV": 5.0, "plasma_energy_by_axis_eV": {"a": 5.0, "c": 5.1}, "root_mean_square_fermi_speed_1e6_m_per_s": 0.45, "states_of_both_spins_at_fermi_level_per_eV_per_atom": 0.6, "electron_phonon_coupling_lambda": 1.06, "transport_electron_phonon_coupling": 1.09, "phonon_energy_below_which_half_of_the_transport_coupling_lies_meV": 19, "phonon_energy_below_which_half_of_the_resistivity_at_77K_lies_meV": 15}, "structure": {"cell": {"a": 5.972, "c": 11.091}, "sites": [["Mo", "4c", 0, 0, 0], ["Mo", "16l", 0.1664, 0.6664, 0.14], ["B", "8h", 0.3818, 0.8818, 0], ["P", "4a", 0, 0, 0.25]], "relaxed_in": "r²SCAN", "starting_structure": "a calculated one from the Materials Cloud three-dimensional crystals database, as copied in the data set Massive Atomic Diversity"}, "ground_state": {"method": "r²SCAN", "program": "dft", "energy_above_hull_meV_per_atom": 0, "magnetic_order": "none"}, "notes_on_the_results": {"notes": ["In μΩ cm, the resistivity is 1207 times the transport coupling, λ_tr, over the square of the plasma energy in eV, times 0.94 for how fully 300 K excites the phonons, and times 1.00 for the rest: the current favours the states that scatter least, and the bands change within kT of the Fermi level. The rise with temperature and the value at 77 K are by Ziman's formula, which at 77 K lay 10 to 80% above the full Boltzmann equation in our tests.", "The mean free path is so short that a real crystal's resistivity would begin to saturate, below the value given. The wire is a square one along c, the best of three directions at right angles, whose walls scatter every electron diffusely. Wires in other directions may differ: in our two tests on cubic metals, they gave up to 7% more in NiAl, and about twice as much in ReO₃.", "The mean free path isn't scaled to the converged plasma energy, and its convergence with the mesh for the Fermi surface wasn't checked. With an eighth of the points on the mesh for the Fermi surface, the resistivity comes out 1% lower, and the wire's differs by 1%. The full mesh's density of states is within 3% of the converged one. The phonons' own mesh wasn't refined. The phonons were calculated directly at none of the wavevectors that would double the primitive cell, so an instability there could be missed."]}, "run_times": {"this_property": ["r²SCAN single point, 2 runs (16 atoms): 7 s (75 k-points) and 12 s (432 k-points) on 4 vCPUs (AMD EPYC).", "r²SCAN relaxation (16 atoms, 200 k-points, 4 steps): 7 s on 16 vCPUs (AMD EPYC).", "r²SCAN DFPT electron–phonon coupling with its ground state, Boltzmann resistivity and Eliashberg equations (16 atoms, 243 k-points, 9-point q-mesh, 4,608-point fine k- and q-mesh): 4.0 h on 60 vCPUs (Intel Xeon).", "Together these used 241 vCPU-hours."]}}